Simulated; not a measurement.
{"formula": "Ba5Pt2Sn", "space_group": "I4/mcm", "property": "Mössbauer parameters", "of": {"nucleus": "119Sn"}, "method": {"name": "r²SCAN", "program": "dft", "known_error": "These runs use the DFT code's usual PAW data, as the ground state did."}, "notes": ["The parameters are for atoms at rest. Velocities are for the γ ray of 23.87 keV. The splitting has the sign of eQVzz, for the excited level's tabulated quadrupole moment Q of −132 mb (Stone, IAEA, INDC(NDS)-0833, 2021).", "The hyperfine field rests on the calculated magnetic order, leaves out its orbital and dipolar parts, and isn't given as a value. At Sb in Pd₂MnSb it was 15% too large (Phys. Rev. C 13, OSTI 7362589).", "The isomer shift is against CaSnO₃ or SnO₂, from the density at the nucleus by a straight line that is fitted to the measured shifts of 27 sites. How well it ranks similar crystals hasn't been tested.", "Spin–orbit coupling is left out, which can move the gradients at and beside Pt and Sn. In our tests it moved some heavy elements' by next to nothing, and Bi's in Bi₂Se₃ by over half.", "The gradients are those of the magnetic state, whose order, uneven filling of the orbitals or slight distortion can give a site a gradient or an asymmetry that the structure's symmetry forbids."], "caution": "The crystal's structure or ground state is in some doubt; see the notes after the results.", "structure": {"cell": {"a": 8.621, "c": 15.922}, "sites": [["Ba", "4c", 0, 0, 0], ["Ba", "16l", 0.1721, 0.6721, 0.1346], ["Pt", "8h", 0.3805, 0.8805, 0], ["Sn", "4a", 0, 0, 0.25]], "relaxed_in": "r²SCAN", "starting_structure": "a guess, made by putting other elements into another crystal's structure, and relaxing or resizing it with learned potentials"}, "values": {"sites": {"Sn": {"isomer_shift_mm_per_s": 1.94, "quadrupole_splitting_mm_per_s": 0.18, "Vzz_1e21_V_per_m2": -2.16, "asymmetry": 0, "Vzz_axis": "along c (towards a neighbouring Ba)", "contact_hyperfine_field_T": null}}}, "ground_state": {"method": "r²SCAN", "program": "dft", "energy_above_hull_meV_per_atom": 23, "magnetic_order": "ferromagnetic", "kind_of_order_is_decided_in_this_method": false}, "notes_on_the_results": {"notes": ["At Sn the calculation gives a contact hyperfine field of +1.4 T, counted as positive along the crystal's net spin moment.", "The remaining notes are on the crystal's structure and ground state.", "The magnetic order is undecided, since the lowest states are too close to rank with confidence. DFT often gives a metal weak moments that the real one lacks, so this one's may not be real."]}, "run_times": {"this_property": ["r²SCAN single point with electric field gradients (16 atoms, 392 k-points, spin-polarised): 1.8 min on 16 vCPUs (Intel Xeon).", "r²SCAN single point with electric field gradients on a coarser k-mesh as a check (16 atoms, 144 k-points, spin-polarised): 2.9 min on 4 vCPUs (Intel Xeon).", "Together these used 40 vCPU-minutes."]}}